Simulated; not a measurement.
{"formula": "PuRu3B2", "space_group": "P6/mmm", "property": "surface energy and work function", "of": {"face": "(1 0 -1 0)", "terminations": ["B, with 2 Ru at 0.80 Å beneath it as cut", "PuRu, with B at 1.60 Å beneath it as cut"]}, "method": {"name": "r²SCAN on a slab", "program": "dft", "known_error": "In our r²SCAN tests on four faces of Fe and Ni, work functions were 0.25 to 1.0 eV too low, and Fe's mean surface energy matched measurement; other magnets' are untested."}, "notes": ["Its f electrons can settle in other orbitals than the crystal's, which isn't checked directly. In our tests that moved a metal's surface energy by about 0.1 J/m², and made an oxide's far too high.", "The surface stress is rough: in our test on one face of a metal, it went from 0.8 to 1.9 N/m with the mesh and the thickness.", "The moments are sizes, for each element's outermost atoms, however deep those lie. Each is within a sphere whose radius is about 0.4 of its atom's shortest bond, so a change in that bond at the face changes the value by that alone.", "The cut breaks 24.5 Pu–Ru (3.14 Å), 18.4 Pu–B (3.20 Å), 12.2 Ru–B (2.18 Å) and 12.2 Ru–Ru (2.77 Å) bonds per nm², for the two new faces together.", "The slab's two sides differ, so its energy and stress are their means, and any pair of numbers is in the order of the terminations.", "The slab is bare and stoichiometric. A learned potential (PET-OMat) chose its cut and starting positions, from which r²SCAN relaxed it, with its middle held. A reconstruction may have been missed, and no other thickness was tried.", "The values leave out spin–orbit coupling.", "The remaining notes are on the crystal's structure and ground state.", "A partly filled 5f shell has several states in r²SCAN, and a calculation can end in one that is up to 0.1 eV per atom above the lowest, with another gap and another ranking of the magnetic orders. In our tests, r²SCAN's volumes for metals with moments on plutonium ran from 6% too small to 10% too large.", "The ground state's moments on plutonium are the spins alone, without the orbital moments that spin–orbit coupling brings. The real moments on plutonium, and their order, may be quite different, and in many such metals they vanish.", "DFT can miss strong correlation in the 5f bands of plutonium, so the real states at the Fermi level may be quite different.", "r²SCAN can give a metal moments that are too large, or that the real one lacks, and can choose the wrong order."], "caution": "Some of these results are doubtful; see the notes after them.", "structure": {"cell": {"a": 5.538, "c": 2.95}, "sites": [["Pu", "1a", 0, 0, 0], ["Ru", "3g", 0.5, 0, 0.5], ["B", "2c", "1/3", "2/3", 0]], "relaxed_in": "r²SCAN", "starting_structure": "a calculated one from the Materials Project", "slab": {"atoms": 18, "thickness_A": 14.4, "surface_cell": {"a": 2.95, "b": 5.54, "gamma": 90.0}}}, "values": {"mean_surface_energy_J_per_m2": 2.21, "work_function_eV": [5.23, 3.7], "mean_tensile_surface_stress_averaged_over_directions_N_per_m": 0.2, "outer_atoms_move_out_from_slab_middle_A": [{"B": -0.45}, {"Ru": 0.01, "Pu": -0.24}], "moment_within_spheres_of_topmost_atoms_μB": [{"Ru": 0.36, "Pu": 4.57}, {"Ru": 0.3, "Pu": 4.88}], "their_moment_within_spheres_in_the_crystal_μB": [{"Ru": 0.33, "Pu": 4.77}, {"Ru": 0.33, "Pu": 4.77}]}, "ground_state": {"method": "r²SCAN", "program": "dft", "energy_above_hull_meV_per_atom": 0, "magnetic_order": "ferromagnetic"}, "notes_on_the_results": {"notes": ["The final run lies 0.03 J/m² below the end of the relaxation, so it may be in another state of its spins or orbitals, in which the atoms weren't relaxed.", "The slab was started in the crystal's magnetic order, and no other was tried, but the spins of some Pu atoms near a face turned over.", "The final run leaves forces of up to 0.14 eV/Å, so the moves are rough."]}, "run_times": {"this_property": ["The learned potential PET-OMat, first guess at the structure, which DFT may not use (6 atoms): 9 s on 4 vCPUs (AMD EPYC).", "The learned potential PET-OMat, screening and relaxations of candidate slabs, 3 runs (at most 96 atoms): from 57 s (1 face) to 3.8 min (10 faces) on 16 vCPUs (AMD EPYC), summing to 5.7 min.", "r²SCAN relaxation in a fixed cell, 5 runs (spin-polarised, cell with vacuum): from 4.2 min (24 atoms, 49 k-points, 5 steps) to 26 min (48 atoms, 28 k-points, 6 steps) on 16 vCPUs (AMD EPYC), summing to 62 min.", "r²SCAN single point, 2 runs (spin-polarised, cell with vacuum): 12 min (18 atoms, 190 k-points) and 18 min (24 atoms, 114 k-points) on 32 vCPUs (AMD EPYC).", "r²SCAN single point, 3 runs (6 atoms, spin-polarised): from 88 s (2,200 k-points) to 5.5 min (2,660 k-points) on 4 vCPUs (AMD EPYC), summing to 11 min.", "r²SCAN single point, 4 runs (spin-polarised): from 1.9 min (24 atoms, 100 k-points, cell with vacuum) to 15 min (48 atoms, 60 k-points, cell with vacuum) on 16 vCPUs (AMD EPYC), summing to 25 min.", "r²SCAN single point, with its SCF unconverged (24 atoms, 114 k-points, spin-polarised, cell with vacuum): 18 min on 16 vCPUs (AMD EPYC).", "Together these used 46 vCPU-hours.", "These runs were for 5 cuts of its faces together."]}}